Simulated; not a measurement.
{"formula": "FeF2", "space_group": "P4_2/mnm", "property": "the elastic constants, and the bulk, shear and Young's moduli", "method": {"name": "small strains, starting from the crystal as relaxed in PBE+U (U = 3.5 eV on Fe)", "program": "our DFT code", "run_in": "PBE+U", "as_run": ["Our DFT code strained the relaxed crystal, in PBE+U."], "in_general": "The cell is strained slightly along each independent direction, its atoms are relaxed, and the elastic constants are read from the stresses, in the ground state's own method and magnetic order. The moduli are Hill's means for a dense polycrystal at 0 K. They say how a perfect crystal gives at first, and nothing of when it yields or breaks. Our DFT code, VASP or ABINIT gives the forces and stresses, and our own scripts fit the constants to them. Outside our DFT code they also relax the atoms, and they correct VASP's stress for its cutoff."}, "notes": ["Our DFT code strained the relaxed crystal, in PBE+U."], "values": {"bulk_modulus_in_GPa": 92, "shear_modulus_in_GPa": 31, "Young's_modulus_in_GPa": 85}, "structure": {"cell": {"a": 4.802, "c": 3.353}, "sites": [["Fe", "2a", 0, 0, 0], ["F", "4f", 0.2994, 0.2994, 0]], "relaxed_in": "PBE+U (U = 3.5 eV on Fe)", "starting_structure": "a measured one from the Crystallography Open Database"}, "notes_on_the_results": {"notes": ["Elastic constants in GPa (atoms relaxed under strains of about 1%, x along a and y in the plane of a and b): C₁₁ = 111, C₁₂ = 81.9, C₁₃ = 75.1, C₃₃ = 148, C₄₄ = 30.4, C₆₆ = 70.6.", "A polycrystal, by Hill's mean: bulk modulus 92.0 GPa, shear modulus 31.4 GPa, Young's modulus 84.7 GPa, Poisson's ratio 0.35."]}, "run_times": {"this_calculation": ["Our DFT code, PBE+U relaxation in a fixed cell for the elastic constants, 2 runs (6 atoms, 216 k-points, spin-polarised, 3 steps): 14 to 17 s each on 16 vCPUs (AMD EPYC).", "Our DFT code, PBE+U relaxation in a fixed cell for the elastic constants, 3 runs (6 atoms, 216 k-points, spin-polarised): from 14 s (3 steps) to 17 s (4 steps) on 4 vCPUs (AMD EPYC), summing to 46 s.", "Together these used 11 vCPU-minutes."]}}